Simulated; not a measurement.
{"series": "surface segregation, as the face changes (dopant: Te; its sublattice: anion sites; crystal: InP; cover: none)", "what_changes": "the face", "about": "These values are gathered from the members' own records, and the series may have further members that aren't given here. A pair of members is compared in the methods that have both. The methods disagree on it if two put it in opposite orders, each by more than any stated margin, and it's otherwise too close to tell if one is within that margin. Signs are counted likewise. A percentage is null where the mean size is within the margin. Agreement between methods doesn't show that they're right.", "quantities": [{"quantity": "the segregation energy from a deep layer to the lowest site in the outermost layer of the atoms that it replaces, with any cover left in place, in eV", "methods_and_checks": ["Plane-wave PAW DFT on slabs in the DFT code, with no zero-point terms. The structures were relaxed with r²SCAN+rVV10, and any other method is a single point on those. This sort of step missed our check against measurements. Against 6 measured segregation enthalpies on Si(001) and Ge(001), r²SCAN+rVV10 was off by 0.29 eV on average (53% of their mean size), and too low in 4. On the same structures the error was 0.30 eV (53%) in HSE06-D3(BJ), 0.26 eV (47%) in rev-vdW-DF2, 0.28 eV (51%) in RPBE. Of 9 differences over 0.3 eV between those cases, r²SCAN+rVV10 had the right sign in 8, and was off by 0.39 eV (72%) on average. The references are all one laboratory's, from growth that may not have reached equilibrium, and no compound was checked. RPBE has no dispersion term, so can put a state that dispersion binds, as it does a large adsorbed molecule, far too high. The methods' agreement is therefore also counted without it. "], "members": [{"member": "(001)-2×4 with mixed dimers", "note": "Its own record lists a doubt. Its deep reference's carrier lies at the surface, so the value depends on that depth.", "r²SCAN+rVV10": -1.21, "HSE06-D3(BJ)": -1.2, "rev-vdW-DF2": -1.01, "RPBE": -0.99}, {"member": "(110)", "note": "Its own record lists a doubt. On a finer k-mesh, r²SCAN+rVV10 gives -1.17 eV. The program warned of one of its states in HSE06-D3(BJ).", "r²SCAN+rVV10": -1.38, "HSE06-D3(BJ)": -1.35, "rev-vdW-DF2": -1.19, "RPBE": -1.28}], "agreement": {"margin": 0.03, "all methods but RPBE": {"on_each_member's_sign": {"agree": 2, "disagree": 0}, "on_each_pair's_order": {"agree": 1, "disagree": 0}}, "all methods": {"on_each_member's_sign": {"agree": 2, "disagree": 0}, "on_each_pair's_order": {"agree": 1, "disagree": 0}}, "HSE06-D3(BJ) against r²SCAN+rVV10": {"on_each_member's_sign": {"agree": 2, "disagree": 0}, "on_each_pair's_order": {"agree": 1, "disagree": 0}, "mean_difference": 0.02, "mean_absolute_difference_as_percent_of_the_mean_size": 1.5, "mean_absolute_difference_in_changes_between_members_as_percent_of_their_mean_size": 11.8}, "rev-vdW-DF2 against r²SCAN+rVV10": {"on_each_member's_sign": {"agree": 2, "disagree": 0}, "on_each_pair's_order": {"agree": 1, "disagree": 0}, "mean_difference": 0.195, "mean_absolute_difference_as_percent_of_the_mean_size": 15.1, "mean_absolute_difference_in_changes_between_members_as_percent_of_their_mean_size": 5.9}, "RPBE against r²SCAN+rVV10": {"on_each_member's_sign": {"agree": 2, "disagree": 0}, "on_each_pair's_order": {"agree": 1, "disagree": 0}, "mean_difference": 0.16, "mean_absolute_difference_as_percent_of_the_mean_size": 12.4, "mean_absolute_difference_in_changes_between_members_as_percent_of_their_mean_size": 70.6}}}, {"quantity": "the segregation energy from a deep layer to the lowest site in the second outermost layer of the atoms that it replaces, with any cover left in place, in eV", "methods_and_checks": ["Plane-wave PAW DFT on slabs in the DFT code, with no zero-point terms. The structures were relaxed with r²SCAN+rVV10, and any other method is a single point on those. This sort of step missed our check against measurements. Against 6 measured segregation enthalpies on Si(001) and Ge(001), r²SCAN+rVV10 was off by 0.29 eV on average (53% of their mean size), and too low in 4. On the same structures the error was 0.30 eV (53%) in HSE06-D3(BJ), 0.26 eV (47%) in rev-vdW-DF2, 0.28 eV (51%) in RPBE. Of 9 differences over 0.3 eV between those cases, r²SCAN+rVV10 had the right sign in 8, and was off by 0.39 eV (72%) on average. The references are all one laboratory's, from growth that may not have reached equilibrium, and no compound was checked. RPBE has no dispersion term, so can put a state that dispersion binds, as it does a large adsorbed molecule, far too high. The methods' agreement is therefore also counted without it. "], "members": [{"member": "(001)-2×4 with mixed dimers", "note": "Its own record lists a doubt. Its deep reference's carrier lies at the surface, so the value depends on that depth.", "r²SCAN+rVV10": -0.62, "HSE06-D3(BJ)": -0.63, "rev-vdW-DF2": -0.56, "RPBE": -0.56}, {"member": "(110)", "note": "Its own record lists a doubt. On a finer k-mesh, r²SCAN+rVV10 gives -0.36 eV. The program warned of one of its states in HSE06-D3(BJ).", "r²SCAN+rVV10": -0.57, "HSE06-D3(BJ)": -0.54, "rev-vdW-DF2": -0.45, "RPBE": -0.58}], "agreement": {"margin": 0.03, "all methods but RPBE": {"on_each_member's_sign": {"agree": 2, "disagree": 0}, "on_each_pair's_order": {"agree": 1, "disagree": 0}}, "all methods": {"on_each_member's_sign": {"agree": 2, "disagree": 0}, "on_each_pair's_order": {"agree": 0, "disagree": 0, "too_close_to_tell": 1}}, "HSE06-D3(BJ) against r²SCAN+rVV10": {"on_each_member's_sign": {"agree": 2, "disagree": 0}, "on_each_pair's_order": {"agree": 1, "disagree": 0}, "mean_difference": 0.01, "mean_absolute_difference_as_percent_of_the_mean_size": 3.4, "mean_absolute_difference_in_changes_between_members_as_percent_of_their_mean_size": 80.0}, "rev-vdW-DF2 against r²SCAN+rVV10": {"on_each_member's_sign": {"agree": 2, "disagree": 0}, "on_each_pair's_order": {"agree": 1, "disagree": 0}, "mean_difference": 0.09, "mean_absolute_difference_as_percent_of_the_mean_size": 15.1, "mean_absolute_difference_in_changes_between_members_as_percent_of_their_mean_size": 120.0}, "RPBE against r²SCAN+rVV10": {"on_each_member's_sign": {"agree": 2, "disagree": 0}, "on_each_pair's_order": {"agree": 0, "disagree": 0, "too_close_to_tell": 1}, "mean_difference": 0.025, "mean_absolute_difference_as_percent_of_the_mean_size": 5.9, "mean_absolute_difference_in_changes_between_members_as_percent_of_their_mean_size": 140.0}}}]}